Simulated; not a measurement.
{"formula": "BaGa2Ge2O8", "space_group": "C2/c", "property": "band gap under pressure", "method": {"name": "r²SCAN, from cells of slightly less and more volume with the shape and atoms relaxed, at 0 K", "program": "dft", "known_error": "In our tests of r²SCAN on nine mostly stiff crystals without moments, the gap's dE/d ln V was on average 1.0 eV from the measured one and its dE/dP 7 meV per GPa, though a soft crystal's error per GPa can be many times that."}, "notes": ["The remaining notes are on the crystal's structure and ground state.", "A real form can lie above another if it is made at high pressure or temperature. DFT can also misrank two forms, as r²SCAN puts rutile above anatase, and hcp Co above bcc.", "The gap in r²SCAN is typically 20 to 30% too narrow, by our tests."], "caution": "Some of these results are doubtful; see the notes after them.", "structure": {"cell": {"a": 13.833, "b": 13.563, "c": 8.93, "beta": 101.08}, "sites": [["Ba", "8f", 0.1839, 0.2497, 0.2089], ["Ga", "8f", 0.0762, 0.1275, 0.5257], ["Ga", "8f", 0.134, 0.4319, 0.8858], ["Ge", "8f", 0.0769, 0.3651, 0.5183], ["Ge", "8f", 0.1419, 0.0706, 0.8964], ["O", "8f", 0.0501, 0.3714, 0.9937], ["O", "8f", 0.0572, 0.1218, 0.9974], ["O", "8f", 0.1043, 0.2486, 0.4527], ["O", "8f", 0.1203, 0.4357, 0.381], ["O", "8f", 0.1305, 0.0565, 0.3876], ["O", "8f", 0.1455, 0.3784, 0.7024], ["O", "8f", 0.146, 0.1237, 0.7202], ["O", "8f", 0.2487, 0.3792, 0.9973]], "relaxed_in": "r²SCAN", "starting_structure": "a measured one from the Crystallography Open Database"}, "values": {"gap_slope_with_pressure_meV_per_GPa": null, "gap_slope_with_log_volume_eV": null, "least_direct_gap_slope_with_log_volume_eV": null, "hydrostatic_bulk_modulus_GPa": 72.9}, "ground_state": {"method": "r²SCAN", "program": "dft", "energy_above_hull_meV_per_atom": 16, "band_gap_eV": 4.12, "magnetic_order": "none"}, "notes_on_the_results": {"notes": ["With 2% less and more volume (steps of 0.02 in ln V), and the shape and atoms relaxed, the pressure changes by +1.48 and −1.43 GPa, which is a bulk modulus of 72.9 GPa. Each 1% of volume changes a by 0.31%, b by 0.30% and c by 0.38%, and the angles too.", "The r²SCAN gap changes by +58 meV when squeezed and by −75 meV when stretched. Those make no single slope. The squeezed side alone gives a dE/d ln V of −2.92 eV and the stretched side −3.74, and neither counts as a result.", "The least direct gap changes by +66 meV when squeezed and by −74 meV when stretched. Those make no single slope. The squeezed side alone gives a dE/d ln V of −3.28 eV and the stretched side −3.72, and neither counts as a result.", "The remaining notes are on the crystal's structure and ground state.", "The crystal lies 16 meV per atom above another structure of this formula, a measured one (COD 2106905) in space group P2_1/c."]}, "run_times": {"this_property": ["r²SCAN relaxation in a fixed cell, 7 runs (52 atoms, 54 k-points): from 26 s (1 step) to 65 s (5 steps) on 16 vCPUs (AMD EPYC), summing to 5.8 min.", "r²SCAN single point with band energies, 3 runs (52 atoms, 12 k-points, bands at 31 k-points): 18 to 27 s each on 16 vCPUs (AMD EPYC), summing to 69 s.", "Together these used 1.9 vCPU-hours."]}}